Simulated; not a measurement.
{"formula": "Na2IrTeO6", "space_group": "R3", "property": "electric field gradients and quadrupole couplings", "method": {"name": "r²SCAN", "program": "dft", "known_error": "These runs use the DFT code's usual PAW data, as the ground state did."}, "notes": ["The gradients are for atoms at rest. Vzz is the tensor's principal value of largest size. A coupling is the size of eQVzz/h, for the isotope's tabulated quadrupole moment Q (Stone, IAEA, INDC(NDS)-0833, 2021). A site's number counts its element's sites in the structure's order.", "Spin–orbit coupling is left out, which can move the gradients at and beside Ir and Te. In our tests it moved some heavy elements' by next to nothing, and Bi's in Bi₂Se₃ by over half.", "The gradient at Ir depends on how its open d shell is filled, which spin–orbit coupling, left out here, can change. In our tests on four salts of Fe with nearly degenerate d orbitals, the splittings were mostly 1.6 to 3 times too large.", "The remaining notes are on the crystal's structure and ground state.", "The magnetic orders were compared without spin–orbit coupling, which is strong on Ir, and can change which is lowest.", "r²SCAN can choose the wrong magnetic order, or give one to a crystal that really has none."], "caution": "Some of these results are doubtful; see the notes after them.", "values": {"sites": {"Na1": {"Vzz_1e21_V_per_m2": 0.21, "asymmetry": 0.76, "isotope": "23Na", "quadrupole_coupling_size_MHz": 0.539, "highest_NQR_line_MHz": 0.294}, "Na2": {"Vzz_1e21_V_per_m2": 0.28, "asymmetry": 0.98, "isotope": "23Na", "quadrupole_coupling_size_MHz": 0.696, "highest_NQR_line_MHz": 0.4}, "Ir": {"Vzz_1e21_V_per_m2": -30.7, "asymmetry": 0.5, "isotope": "191Ir", "quadrupole_coupling_size_MHz": 606, "highest_NQR_line_MHz": 315}, "Te": {"Vzz_1e21_V_per_m2": 7.86, "asymmetry": 0.28}, "O1": {"Vzz_1e21_V_per_m2": -11.7, "asymmetry": 0.87, "isotope": "17O", "quadrupole_coupling_size_MHz": 7.22, "highest_NQR_line_MHz": 1.95}, "O2": {"Vzz_1e21_V_per_m2": -11.5, "asymmetry": 0.78, "isotope": "17O", "quadrupole_coupling_size_MHz": 7.14, "highest_NQR_line_MHz": 1.96}}}, "structure": {"cell": {"a": 5.28, "c": 15.754}, "sites": [["Na", "3a", 0, 0, 0], ["Na", "3a", 0, 0, 0.2809], ["Ir", "3a", 0, 0, 0.4754], ["Te", "3a", 0, 0, 0.8018], ["O", "9b", 0.0004, 0.3777, 0.0693], ["O", "9b", 0.0509, 0.7029, 0.5414]], "relaxed_in": "r²SCAN", "starting_structure": "a calculated one, made by putting other elements into a structure from the Materials Project or the Crystallography Open Database and relaxing it with the learned potential PET-OMat"}, "ground_state": {"method": "r²SCAN", "program": "dft", "energy_above_hull_meV_per_atom": 23, "magnetic_order": "ferromagnetic", "kind_of_order_is_decided_in_this_method": false}, "notes_on_the_results": {"notes": ["By Löwdin's projections in the DFT code, Ir's d orbitals hold 6.98 electrons, and dxy + dx²−y² − (dxz + dyz)/2 − dz² is −0.54, with z along the axis of Vzz. These counts move charge from anions to cations, so they compare only between sites with like neighbours, and to about 0.03 electron. A positive imbalance makes Vzz more positive, but uneven p orbitals, which aren't counted, often outweigh it.", "The gradient at Ir is less sure than the known error says.", "The gradients are those of the magnetic state, whose order, uneven filling of the orbitals or slight distortion can give a site a gradient or an asymmetry that the structure's symmetry forbids. Where it makes a site's atoms differ, the largest is given. Vzz runs from +0.19 to +0.21 at Na1, from −0.21 to +0.28 at Na2, from +7.27 to +7.86 at Te, from −11.7 to +9.0 at O1 and from −11.5 to +8.1 at O2. An NQR line leaves out the hyperfine field of that order, which would split it.", "Where the asymmetry is near 1, Vzz's sign and axis say little.", "The remaining notes are on the crystal's structure and ground state.", "The magnetic order is undecided, since an order that lay near or below parallel spins in rougher runs has no final run on this structure.", "A distortion to a lower symmetry strains the crystal by up to 0.6% and shifts atoms by up to 0.06 Å, which is averaged out in the structure that is given.", "Without a U, the gap in r²SCAN of a compound with moments on an open d shell can be several times too narrow.", "We don't give the band gap with spin–orbit coupling, which is in doubt."]}, "run_times": {"this_property": ["r²SCAN single point with electric field gradients (40 atoms, 72 k-points, spin-polarised): 2.4 min on 16 vCPUs (Intel Xeon).", "r²SCAN single point (40 atoms, 72 k-points, spin-polarised): 5.5 min on 16 vCPUs (Intel Xeon).", "Together these used 2.1 vCPU-hours."]}}